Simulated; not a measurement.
{"formula": "PbCdZnO4", "space_group": "Imma", "property": "effective masses", "method": {"name": "r²SCAN without spin–orbit coupling or phonons, as the bare bands' conductivity masses, averaged over each edge's carriers at 300 K", "program": "The DFT code and BoltzTraP2 26.3.1"}, "notes": ["A carrier's mass is the harmonic mean over directions.", "The distance to the next band is the least at one k-point, among the states within 0.1 eV of the edge.", "The remaining notes are on the crystal's structure and ground state.", "The gap of an oxide of Zn, Cd, In or tetravalent Sn in r²SCAN is often half the real one."], "caution": "Some of these results are doubtful; see the notes after them.", "structure": {"cell": {"a": 6.284, "b": 6.617, "c": 9.07}, "sites": [["Pb", "4a", 0, 0, 0], ["Cd", "4c", 0.25, 0.25, 0.25], ["Zn", "4e", 0, 0.25, 0.642], ["O", "8h", 0, 0, 0.236], ["O", "8i", 0.2405, 0.25, 0.995]], "relaxed_in": "r²SCAN", "starting_structure": "a calculated one from the Alexandria database"}, "values": {"electron_mass_mₑ": 0.19, "electron_masses_by_direction_mₑ": {"along c": 0.18, "along a": 0.18, "along b": 0.22}, "electron_density_of_states_mass_mₑ": 0.18, "effective_density_of_conduction_states_at_300_K_per_cm3": 2e+18, "conduction_bottom_at": "Γ", "distance_to_the_next_conduction_band_eV": 2.24, "hole_mass_mₑ": 2.3, "hole_masses_by_direction_mₑ": {"along a": 0.88, "along b": 8.8, "along c": 17}, "hole_density_of_states_mass_mₑ": 3.7, "effective_density_of_valence_states_at_300_K_per_cm3": 1.8e+20, "valence_top_at": "Γ", "distance_to_the_next_valence_band_eV": 0.16}, "ground_state": {"method": "r²SCAN", "program": "dft", "energy_above_hull_meV_per_atom": 58, "magnetic_order": "none"}, "notes_on_the_results": {"notes": ["The gap of these bands, 0.22 eV, is well under HSE06's with spin–orbit coupling, 1.22, so a light band's mass is probably too light."], "on_the_method": {"known_error": "These bands' gap is far from HSE06's, which our tests don't cover, and a light band's mass can then be off by a factor of two or more."}}, "run_times": {"this_property": ["r²SCAN single point with band energies (14 atoms, 5×5×5 k-mesh, bands at 58 k-points): 22 s on 4 vCPUs (Intel Xeon).", "r²SCAN single point with band energies, 5 runs (14 atoms, 5×5×5 k-mesh): from 7 s (bands at 79 k-points) to 25 s (bands at 320 k-points) on 16 vCPUs (Intel Xeon), summing to 79 s.", "BoltzTraP2, band interpolation and Boltzmann transport (14 atoms, 5 bands, 637 irreducible k-points): 23 s on 4 vCPUs (Intel Xeon).", "Together these used 24 vCPU-minutes."]}}